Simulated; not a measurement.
{"material": "amorphous Sb₇Se₇₂Te₂₁", "family": "selector and phase-change alloys", "design": {"base": "Se", "second": "Te", "second_percent": 21, "third": "Sb", "third_percent": 7, "fourth": null, "fourth_percent": 0}, "nominal_atomic_percent": {"Sb": 7.0, "Se": 72.0, "Te": 21.0}, "method": "One cell of this glass. A learned potential (a NEP) made a melt of about 100 atoms at 1400 K. The DFT code then cooled it on r²SCAN+rVV10's own forces, from 1200 to 300 K at 14 K/ps under 0.3 GPa, at Γ, with large-core PAW datasets, a cutoff of 300 eV, a smearing of 0.15 eV, steps of 10 fs and a loose convergence of the electrons. It then relaxed the atoms and the volume at 0 K, with its usual datasets. One cell's values scatter about the glass's. The load was chosen to bring six trial glasses near their measured densities when a learned potential cooled them. So fast a quench leaves more disorder than a real glass has, and the composition may really crystallise or unmix. The DFT code calculated the cells in r²SCAN+rVV10 at Γ, without spin. A cell counts as relaxed if no force is over 0.15 eV/Å. A learned potential proposes how the ions follow a strain or a field, and directions in which it slides are pinned. That can leave one cell's modulus a fifth too high. The moduli are Voigt's averages, an upper bound. Neighbours are counted within 0.4 Å of the sum of their covalent radii but not across four-membered rings, and their means are over the atoms. The mean bond length averages each kind of bond's median. The formation energy is from the elements' crystals, in the same build and at the same cutoff but on their own k-meshes, with no correction. The electrons' responses are plain r²SCAN's. ε∞ and the Born charges are by perturbation theory, on a shifted 2×2×2 mesh. The spectrum is the DFT code's, of independent electrons on a 2×2×2 mesh, with the empty bands raised by HSE06's shift. Tauc's line is fitted where α is 100,000 to 400,000 per cm. The index is at 1550 nm, from that spectrum alone. The index leaves out the defects' absorption, below the Tauc gap or under 0.25 eV in r²SCAN. From that cut up to the foot of the range of Tauc's fit, or to 0.2 eV above the cut if that is higher, ε₂ is capped by a curve of Tauc's form, (1 − cut/E)², which is scaled to meet the spectrum there, so that ε₂ falls to zero with no step. That shape is a choice. The cut, and the share of ε₂ that the cap keeps, are the whole glass's. A nearly gapless cell's index can be a fifth from the others'. In plain r²SCAN this cell's gap is 1.15 eV at Γ, but 0.94 eV on the spectrum's mesh, so a gap at Γ overstates its band gap.", "check_against_measurements": "None of these values has been checked against measurements.", "atoms_in_the_cell": {"Sb": 6, "Se": 71, "Te": 21}, "density_g_per_cm3": 4.598, "youngs_modulus_gpa": null, "mean_coordination": 2.082, "mean_bond_length_angstrom": 2.492, "formation_energy_ev_per_atom": 0.048, "static_dielectric_constant": 11.087, "refractive_index": 2.916, "tauc_gap_ev": null, "bulk_modulus_gpa": null, "shear_modulus_gpa": null, "electronic_dielectric_constant": 8.544, "hse06_gap_between_levels_at_gamma_ev": 1.61, "failures": [], "structure_relaxed_by_dft": {"cubic_cell_side_angstrom": 14.823, "positions_angstrom": {"Sb": [[7.944, 4.949, 0.036], [5.524, 1.914, 1.953], [11.311, 10.757, 9.094], [10.073, 8.758, 2.941], [9.638, 14.199, 11.246], [9.439, 1.866, 3.046]], "Se": [[5.192, 7.085, 10.01], [7.308, 3.41, 3.101], [13.713, 11.783, 9.415], [13.543, 3.049, 10.403], [0.963, 10.904, 6.911], [5.586, 3.724, 11.391], [14.588, 13.806, 12.677], [7.542, 9.686, 14.352], [11.328, 6.31, 10.177], [7.218, 6.774, 1.818], [1.373, 6.461, 13.281], [12.556, 5.693, 3.734], [13.83, 7.479, 7.15], [10.237, 5.264, 3.509], [5.94, 10.841, 2.76], [2.953, 9.518, 14.324], [9.206, 0.933, 5.479], [14.7, 0.09, 8.268], [2.373, 7.431, 0.39], [12.776, 9.41, 6.261], [8.817, 6.534, 12.92], [4.478, 5.721, 4.963], [10.84, 12.332, 7.097], [2.123, 12.283, 1.801], [10.702, 3.076, 8.113], [9.513, 6.955, 8.89], [9.825, 11.624, 11.051], [2.692, 9.973, 5.567], [3.15, 1.501, 9.416], [1.582, 9.003, 3.768], [6.047, 7.997, 0.219], [5.346, 13.342, 14.654], [3.048, 6.955, 9.034], [2.793, 3.306, 14.504], [9.566, 8.407, 14.096], [8.259, 14.495, 2.255], [12.579, 14.133, 13.883], [6.675, 13.72, 5.009], [1.166, 10.883, 0.158], [6.326, 0.774, 9.563], [5.101, 5.932, 12.055], [2.68, 5.476, 3.451], [8.955, 2.731, 12.809], [4.554, 4.17, 1.0], [10.335, 11.259, 0.568], [7.866, 3.58, 10.871], [7.28, 1.193, 13.6], [14.278, 7.798, 13.049], [5.291, 10.626, 11.567], [11.954, 0.007, 10.306], [11.621, 4.615, 12.975], [0.985, 6.798, 4.406], [6.927, 12.768, 7.152], [12.99, 1.352, 2.425], [4.919, 12.615, 3.889], [8.863, 2.95, 6.659], [1.932, 14.389, 9.566], [6.01, 9.04, 7.389], [5.279, 13.622, 8.513], [13.162, 2.855, 12.688], [5.353, 8.879, 3.896], [12.204, 4.739, 7.334], [1.306, 14.14, 4.691], [7.028, 8.156, 5.389], [7.705, 10.054, 8.636], [8.226, 8.411, 10.253], [2.432, 2.934, 11.189], [3.915, 1.426, 3.992], [12.667, 10.685, 0.443], [10.018, 11.358, 2.871], [8.594, 0.31, 9.068]], "Te": [[11.45, 14.777, 7.807], [1.878, 8.914, 10.243], [12.549, 6.594, 14.626], [0.648, 4.173, 0.786], [14.445, 11.421, 11.806], [0.554, 2.214, 2.748], [3.866, 4.186, 6.889], [14.478, 12.38, 5.281], [13.479, 7.698, 9.655], [13.428, 3.805, 5.264], [0.827, 1.338, 6.36], [3.036, 14.252, 0.497], [0.755, 4.577, 10.186], [10.613, 4.477, 0.995], [5.191, 1.902, 6.127], [5.576, 13.105, 12.119], [3.63, 10.884, 9.61], [8.962, 14.366, 14.632], [12.87, 8.791, 2.18], [13.073, 13.8, 1.542], [10.326, 8.829, 5.776]]}}, "notes_on_the_results": {"why_null": "Values of tauc_gap_ev that aren't known to be sound are left out. Values of youngs_modulus_gpa, bulk_modulus_gpa and shear_modulus_gpa that aren't known to be sound are left out."}, "run_times": ["melt and quench on a learned NEP in LAMMPS, and an anneal on PET-MAD-S 1.6, of which only 4 hot melts are used here, 6 runs (98 to 102 atoms): 810 to 1,096 s each on 4 vCPUs (AMD EPYC).", "r²SCAN+rVV10 dynamics in the DFT code, for one of a quench's four stages, 16 runs (98 to 102 atoms): 191 to 331 s each on one H100.", "r²SCAN+rVV10 relaxation, 4 runs (98 to 102 atoms): 144 to 240 s each on 8 vCPUs (AMD EPYC).", "r²SCAN optical spectrum and HSE06 levels in the DFT code, 4 runs (98 to 102 atoms): 105 to 389 s each on 16 vCPUs (AMD EPYC, Intel Xeon).", "r²SCAN+rVV10 elastic constants in the DFT code, with the ions' moves proposed by the learned potential PET-MAD-S 1.6, 4 runs (98 to 102 atoms): 380 to 549 s each on 16 vCPUs (AMD EPYC, Intel Xeon).", "r²SCAN response to a field in the DFT code, 4 runs (98 to 102 atoms): 21 to 27 s each on one H100.", "r²SCAN+rVV10 force constants in the DFT code, along moves proposed by the learned potential PET-MAD-S 1.6, 4 runs (98 to 102 atoms): 130 to 354 s each on 16 vCPUs (AMD EPYC, Intel Xeon)."]}